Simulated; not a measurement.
{"formula": "TiNbPt14", "space_group": "P4/mmm", "property": "Bader charges", "method": {"name": "r²SCAN, with Bader's analysis of the density", "program": "our DFT code", "known_error": "In our tests on over 100 crystals, our DFT code's and VASP's mean charges of an element differed by 0.01 e in the median, and by about 0.3 e at most, in perchlorates, where our DFT code's match a calculation with all the electrons."}, "notes": ["Sites are numbered by element in the order of the structure's list, and are given only where an element's atoms differ by 0.05 e or more.", "A Bader charge is not an oxidation state: in a salt it's usually smaller, and in an alloy it also counts how the atoms share the space.", "Our own script averages the atoms' charges, and gives any maximum of the density on a bond between two like atoms of a non-metal or metalloid to those atoms.", "Electrons between the atoms, as in an electride, count as an atom's unless the density has a maximum there.", "The values leave out spin–orbit coupling."], "values": {"mean_charges_e": {"Ti": 1.71, "Nb": 1.76, "Pt": -0.25}, "charges_of_unlike_sites_e": {"Pt1": -0.11, "Pt2": -0.09, "Pt3": -0.06, "Pt4": -0.43, "Pt5": -0.29}, "mean_basin_volumes_Å3": {"Ti": 8.6, "Nb": 11.1, "Pt": 16.1}}, "structure": {"cell": {"a": 5.557, "c": 7.94}, "sites": [["Ti", "1a", 0, 0, 0], ["Nb", "1c", 0.5, 0.5, 0], ["Pt", "1b", 0, 0, 0.5], ["Pt", "1d", 0.5, 0.5, 0.5], ["Pt", "2e", 0, 0.5, 0.5], ["Pt", "2f", 0, 0.5, 0], ["Pt", "8r", 0.2491, 0.2491, 0.2417]], "relaxed_in": "r²SCAN", "starting_structure": "a calculated one from the Alexandria database"}, "ground_state": {"method": "r²SCAN", "program": "our DFT code", "energy_above_hull_meV_per_atom": 37, "magnetic_order": "none"}, "run_times": {"this_property": ["Our DFT code, r²SCAN single point with Bader charges (16 atoms, 864 k-points): 28 s on 16 vCPUs (Intel Xeon)."]}}